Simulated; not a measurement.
{"subject": "Segregation of N as an interstitial to the coincidence interface of C54 TiSi2(001) with Ta-terminated WC-type TaN(0001)", "series": ["Guests as interstitials at the coincidence interface of C54 TiSi2(001) with Ta-terminated WC-type TaN(0001), in which the guest changes", "N as an interstitial at the interfaces of TiSi2 (C54), in which the other material or the faces that meet changes"], "method": "Plane-wave PAW r²SCAN, at a cutoff of 510 eV, with no spin–orbit coupling, zero-point energy or entropy. The periodic cell has 259 sites and one guest for every 1.38 nm² of the interface, 12.6 Å from its images. Its size is fixed, and its second interface, whose atoms are held, is 13.0 Å away across the TiSi2. The learned potential PET-MAD proposed forms at the interface from 66 starts. r²SCAN relaxed 6 of those forms, mostly the likeliest to be lowest. The perfect crystal, in a cell of 96 sites, was searched likewise. Throughout, the perfect crystal included, the guest is an added atom. It may prefer another sort of site, which isn't compared here. A guest beside a vacancy wasn't tried, and a large one may lie lower there. Nor was it tried on the sites of the TaN or inside that, where it may lie lower. Relaxations ran to 0.015 eV/Å, looser than the program's default, on 4 k-points with a Gaussian smearing of 0.25 eV. Each energy is a single point on 19 k-points, at a smearing of 0.15 eV, with a search for lower electronic states, extrapolated to no smearing. In those the program solves a few k-points and interpolates to the rest, which isn't its default, and the search's trials take a coarser mesh. The other cells' meshes are about as dense. The other methods are such single points on r²SCAN's lowest structures, scaled to their own volume of TiSi2: PBEsol (480 eV, lengths × 0.996) and RPBE (480 eV, lengths × 1.0114). Neighbours are an element's atoms up to 1.25 times as far as its nearest. A segregation energy is a form's energy less that of the guest's lowest form in the perfect crystal, so a negative one means that the interface binds it. Whether the guest would dissolve or precipitate isn't tested.", "known_errors": "In our tests on 6 cases at interfaces, twice the area moved the lowest segregation energy by 0.04 eV on average (8% of the mean size, and at most 0.11 eV), and the change in the work of separation by 0.07 eV on average (8% of the mean size, and at most 0.18 eV). Harder searches on other potentials found a form over 0.05 eV lower, in the bulk or at the interface, in none of 20 random cases, and on the faces in 4 of 20. None of those tests had a compound wire or SiO2. An added guest in a conducting compound has many forms. ", "lab_check": "Too few measurements could be compared to pass or fail our segregation energies at interfaces. Against the only one, a loosely measured enthalpy at Al's interface with Al₂O₃, r²SCAN bound the guest too weakly, by 57% of the measured size.", "clean_interface": {"method": "r²SCAN", "surface_cells_of_wire_and_partner": [7, 19], "angle_between_their_shortest_lattice_vectors_deg": 4.2, "wire_strain_percent": 0, "partner_principal_strains_percent": [-1.2, -1.8], "wire_thickness_A": 13.0, "partner_thickness_A": 11.1, "wire_atoms_in_a_full_layer": 21, "wire_atoms_added_at_the_interface": 0, "wires_outer_layers": [{"atoms": 21, "spacing_from_the_partners_first_layer_A": 2.35}], "pairs_across_the_interface": {"Si-N": {"shortest_A": 3.7}, "Si-Ta": {"shortest_A": 2.55, "within_3.37_A": {"pairs_per_nm2": 26.2, "mean_A": 2.8}}, "Ti-N": {"shortest_A": 3.95}, "Ti-Ta": {"shortest_A": 2.62, "within_3.96_A": {"pairs_per_nm2": 21.8, "mean_A": 3.23}}}, "work_of_separation_J_m2": 4.22, "work_of_parting_one_layer_within_the_wire_J_m2": 2.88, "found_by": "learned potentials' searches over translations and the number of the wire's formula units, with the lowest forms relaxed in r²SCAN. The orientation and termination were chosen, and the interface was kept sharp."}, "doubts": ["Some of these results are doubtful; see the notes after them."], "in_the_perfect_crystal": [{"form": "interstitial", "r²SCAN": {"nearest_site_of_the_clean_cell_A": 1.45, "guest_to_neighbours_A": {"Si": [1.74, 1.74], "Ti": [1.88, 2.3, 2.3]}, "guest_Voronoi_volume_A3": 9.1, "largest_move_of_the_host_A": 0.33, "guest_Bader_charge_e": -2.22}}, {"form": "interstitial", "r²SCAN": {"nearest_site_of_the_clean_cell_A": 1.62, "guest_to_neighbours_A": {"Si": [1.81, 1.84, 1.91], "Ti": [1.89, 2.32]}, "guest_Voronoi_volume_A3": 8.6, "largest_move_of_the_host_A": 0.32, "guest_Bader_charge_e": -2.31, "above_the_lowest_eV": 0.63}}], "at_the_interface": [{"form": "interstitial, on the plane", "such_places_per_nm2": 0.73, "r²SCAN": {"nearest_site_of_the_clean_cell_A": 1.69, "guest_to_neighbours_A": {"Si": [1.9], "Ti": [1.95], "Ta": [2.06, 2.09, 2.12]}, "guest_Voronoi_volume_A3": 9.7, "largest_move_of_the_host_A": 0.29, "guest_Bader_charge_e": -1.88, "segregation_energy_eV": -2.27}}, {"form": "interstitial, on the plane", "such_places_per_nm2": 0.73, "r²SCAN": {"nearest_site_of_the_clean_cell_A": 1.69, "guest_to_neighbours_A": {"Si": [1.9], "Ti": [1.93], "Ta": [2.04, 2.09, 2.14]}, "guest_Voronoi_volume_A3": 9.7, "largest_move_of_the_host_A": 0.64, "guest_Bader_charge_e": -1.87, "segregation_energy_eV": -1.94}}, {"form": "interstitial, on the plane", "such_places_per_nm2": 0.73, "r²SCAN": {"nearest_site_of_the_clean_cell_A": 1.5, "guest_to_neighbours_A": {"Si": [1.85], "Ti": [2.05], "Ta": [2.06, 2.08, 2.11]}, "guest_Voronoi_volume_A3": 9.6, "largest_move_of_the_host_A": 0.49, "guest_Bader_charge_e": -1.91, "segregation_energy_eV": -1.92}}, {"form": "interstitial, on the plane", "such_places_per_nm2": 0.73, "r²SCAN": {"nearest_site_of_the_clean_cell_A": 1.8, "guest_to_neighbours_A": {"Si": [1.88], "Ti": [1.99], "Ta": [2.11, 2.12, 2.14]}, "guest_Voronoi_volume_A3": 10.1, "largest_move_of_the_host_A": 0.74, "guest_Bader_charge_e": -1.88, "segregation_energy_eV": -1.88}}, {"form": "interstitial, on the plane", "such_places_per_nm2": 0.73, "r²SCAN": {"nearest_site_of_the_clean_cell_A": 1.69, "guest_to_neighbours_A": {"Si": [1.82], "Ti": [2.05], "Ta": [2.08, 2.09, 2.18]}, "guest_Voronoi_volume_A3": 9.7, "largest_move_of_the_host_A": 0.56, "guest_Bader_charge_e": -1.95, "segregation_energy_eV": -1.87}}, {"form": "interstitial, on the plane", "such_places_per_nm2": 0.73, "r²SCAN": {"nearest_site_of_the_clean_cell_A": 1.8, "guest_to_neighbours_A": {"Si": [1.91], "Ti": [1.95], "Ta": [2.04, 2.11, 2.14]}, "guest_Voronoi_volume_A3": 9.9, "largest_move_of_the_host_A": 0.31, "guest_Bader_charge_e": -1.94, "segregation_energy_eV": -1.74}}], "lowest_form": {"segregation_energy_eV": {"r²SCAN": -2.27, "PBEsol": -2.35, "RPBE": -2.16}, "agreement": "The methods agree on the sign. In r²SCAN, PBEsol and RPBE the interface binds the guest. They span 0.19 eV, or 8% of the largest."}, "cohesion": {"method": "The cell is parted between its two materials by 13 Å of vacuum, with a dipole correction, and relaxed. The change in the work of separation is the guest's energy on the faces less that in its lowest form at the interface (Rice and Wang's measure), so a positive one strengthens it and a negative one embrittles it. This is ideal brittle parting, with no plasticity, and it matters only as far as the guest gathers there. r²SCAN relaxed 9 of the potential's forms on the faces. The two materials stay joined at the cell's second interface.", "lab_check": "This sort missed its lab check, of the sign of a guest's effect on adhesion. With the guest in the lowest form that counted on either face, r²SCAN (in some cases r²SCAN+rVV10) had the right sign in 12 of 13 cases where it lowers a measured adhesion, and in 6 of 11 where it raises one (3 of 11 before we found values on oxides' faces unsound, and stopped counting them). With the guest kept on the wire's face those were 9 of 13 and 9 of 11. Most of the measurements are loose, and a bare face can be far more reactive than a real one.", "doubts": ["Some of these results are doubtful; see the notes after them."], "with_the_guest_on_the_face_of_the_wire": {"form": "added, 0.8 Å beyond the outermost plane of the face of TiSi2", "r²SCAN": {"guest_to_neighbours_A": {"Si": [1.76, 1.76], "Ti": [2.35, 2.35]}, "largest_move_of_the_host_A": 0.39, "guest_Bader_charge_e": -2.19, "change_in_work_function_eV": 0.11, "segregation_energy_eV": -2.44}, "change_in_work_of_separation_eV_per_guest": {"r²SCAN": -0.17, "PBEsol": 0.01, "RPBE": -0.2}, "at_this_coverage": {"r²SCAN": {"J_m2": -0.02, "percent_of_the_clean_work": -0.5}}, "agreement": "In r²SCAN and RPBE it lowers the work of this parting, which isn't the easiest. In PBEsol the value is within 0.05 eV of zero. They span 0.21 eV, or 105% of the largest."}, "with_the_guest_on_the_face_of_the_other_material": {"form": "added, 1.2 Å beyond the outermost plane of the face of TaN", "r²SCAN": {"guest_to_neighbours_A": {"Ta": [2.02, 2.02, 2.02], "N": [2.66]}, "largest_move_of_the_host_A": 0.05, "guest_Bader_charge_e": -1.47, "change_in_work_function_eV": -0.03, "segregation_energy_eV": -3.33}, "change_in_work_of_separation_eV_per_guest": {"r²SCAN": -1.06, "PBEsol": -0.82, "RPBE": -1.12}, "at_this_coverage": {"r²SCAN": {"J_m2": -0.12, "percent_of_the_clean_work": -2.9}}, "agreement": "The methods agree on the sign. In r²SCAN, PBEsol and RPBE it lowers the work of separation of the interface. They span 0.30 eV, or 27% of the largest."}, "notes_on_the_results": {"doubts": ["In r²SCAN, on the faces, the cell without the guest is magnetic, which may be an artefact.", "The clean TiSi2 parts more easily within itself, so this isn't where the joint would break, and its own atoms may also gain by staying on the other face."]}}, "structure": {"about": "The lowest form at the interface, relaxed in r²SCAN, in Å, from the guest outwards. The interface is normal to z.", "cell": [[11.873, 4.132, 0.0], [2.315, 12.397, 0.0], [0.434, 0.321, 24.169]], "atoms": "N 0.00 0.00 0.00; Si -1.13 -0.69 -1.36; Ti 1.25 0.74 -1.30; Ta -1.48 -0.75 1.21; Ta 0.19 1.68 1.23; Ta 1.47 -0.95 1.21; N 0.06 -0.01 2.69; Si 1.29 -2.36 -1.03; Si -1.22 2.50 -0.91; Si 3.35 -0.62 -0.99; Ta -2.73 1.90 1.27; Ta -0.13 -3.35 1.25; Ta 3.10 1.38 1.20; Ti 0.16 -1.38 -3.33; Si 0.07 1.41 -3.38; Ti -3.42 0.72 -1.20; Ti -1.19 -3.31 -1.22; Si 1.25 3.36 -1.20; N -2.82 0.21 2.70; N -1.55 -2.40 2.69; N -1.19 2.59 2.74; N 1.68 2.39 2.68; N 1.34 -2.59 2.72; N 2.97 -0.24 2.70; Si -2.22 0.10 -3.36; Si -3.49 -1.88 -0.99; Si 2.54 0.07 -3.32; Ta -1.43 -0.73 4.14; Ta 0.18 1.66 4.15; Ta 1.45 -0.95 4.14; Si 3.72 2.29 -1.11; Ta -4.33 -0.51 1.27; Ta -3.08 -3.15 1.23; Ta -1.11 4.24 1.33; Ta 1.77 4.12 1.19; Ta 2.70 -3.57 1.26; Ta 4.41 -1.19 1.26; Ti -2.25 2.81 -3.26; Si -2.31 -2.71 -3.34; Si 2.50 -2.74 -3.28; Si -3.56 3.30 -0.99; Ti 2.50 2.79 -3.33; Si 1.64 -4.81 -1.00; Si 0.20 -4.11 -3.23; Ti 3.83 -3.44 -1.22; Ta -2.70 1.88 4.15; Ta -0.17 -3.33 4.14; Ti -0.90 5.11 -1.16; Si 0.18 4.21 -3.29; Ta 3.06 1.45 4.14; Si 0.16 0.04 -5.44; N 0.07 0.00 5.59; N -4.41 -2.17 2.74; N -4.10 2.84 2.69; N -0.31 -5.01 2.71; N 0.41 5.00 2.71; N 4.53 2.17 2.74; N 4.21 -2.84 2.71; Ti -4.62 -1.34 -3.26; Si -4.60 1.37 -3.39; Si -3.46 -4.67 -1.01; Si 4.81 1.40 -3.25; Ti 4.87 -1.34 -3.18; Ta -4.32 -0.50 4.14; Ta -3.04 -3.11 4.15; Ta 1.79 4.05 4.14; Ta -1.08 4.27 4.16; Ti -2.25 -1.35 -5.47; Si -2.29 1.43 -5.44; Ta 2.71 -3.56 4.15; Si 0.09 -2.77 -5.44; Ti 2.49 -1.35 -5.41; Ta 4.33 -1.17 4.16; Ta 4.64 3.79 1.23; Ta -1.86 -5.70 1.24; Ti 0.11 2.82 -5.43; Si 2.46 1.40 -5.45; N -2.81 0.22 5.59; N -1.54 -2.39 5.59; N -1.19 2.60 5.60; N 1.68 2.39 5.60; N 1.33 -2.61 5.60; N 2.95 -0.22 5.60; Ti 3.82 4.93 -1.22; N -3.18 -4.78 2.73; N 3.29 4.77 2.70; Si 1.63 6.21 -1.00; Ti -2.19 -5.45 -3.18; Ta -5.93 -2.87 1.36; Si 2.48 5.51 -3.28; Si -4.57 -4.06 -3.26; Ti -5.86 -3.59 -1.17; Si -4.56 4.16 -3.32; Si 6.08 3.41 -0.98; Si -2.20 -4.09 -5.42; Si -4.61 0.01 -5.46; Si -2.23 4.21 -5.39; Ta -1.42 -0.72 7.04; Ta 1.45 -0.94 7.05; Ta 0.19 1.67 7.07; Si 2.55 -4.06 -5.46; Si 4.92 4.18 -3.36; Ta -1.78 -5.73 4.15; Si 2.50 4.18 -5.44; Si 4.92 0.04 -5.40; Ta -4.65 -5.50 1.22; Ta 4.67 3.84 4.14; Ta 3.35 6.41 1.24; N -4.43 -2.17 5.59; N -4.09 2.83 5.60; N -0.28 -5.00 5.59; N 0.42 5.00 5.60; N 4.56 2.18 5.60; N 4.21 -2.83 5.61; Ti -1.09 0.70 -7.54; Si -4.68 -2.75 -5.43; Si 1.26 -0.71 -7.55; Ti -4.64 2.80 -5.45; Ti 0.15 -5.47 -5.42; Si 4.84 -2.71 -5.39; Si 0.05 5.57 -5.40; Ta -2.69 1.89 7.04; Ta -0.17 -3.33 7.04; Ti 4.86 2.76 -5.44; Ta -5.93 -2.90 4.17; Ta 3.07 1.45 7.05; Si 1.30 2.10 -7.54; Si -1.02 -2.05 -7.60; N -3.16 -4.79 5.60; N -6.03 -4.56 2.74; N 3.30 4.78 5.59; N 6.16 4.57 2.69; Ta -4.31 -0.50 7.02; Ta -3.05 -3.12 7.04; Ta -1.08 4.27 7.05; Ta 1.81 4.05 7.05; Ta -4.67 -5.51 4.16; Ta 2.71 -3.55 7.05; Ta 4.33 -1.16 7.06; Si -1.13 3.49 -7.53; Ta 3.41 6.45 4.14; Si -3.50 -0.70 -7.60; Ti 1.32 -3.42 -7.59; Ti 3.67 0.71 -7.57; N 0.08 0.01 8.52; Si -3.45 2.07 -7.55; Si -5.76 -6.26 -1.03; Si 3.73 -1.99 -7.53; Si 6.13 6.23 -1.45; Si -4.62 -6.87 -3.23; N -2.78 0.23 8.44; Ta 6.28 6.23 1.10; N -1.56 -2.38 8.46; Ti -4.62 -5.47 -5.41; N -1.18 2.61 8.50; N 1.31 -2.61 8.48; N 2.96 -0.20 8.47; Ti -3.44 -3.42 -7.58; N 1.70 2.40 8.53; N -4.78 -7.17 2.73; Si -1.09 -4.79 -7.59; Si 3.63 3.46 -7.55; Ti 1.27 4.88 -7.54; N 4.90 7.16 2.68; Ti 4.84 6.94 -3.37; Si 4.83 5.52 -5.46; Ta -1.78 -5.73 7.03; Ta 4.68 3.84 7.05; N -6.05 -4.57 5.61; N 6.17 4.57 5.58; Ta -5.92 -2.90 7.05; Ti 1.28 0.68 -9.64; Si -1.18 -0.65 -9.66; Ta 6.29 6.24 4.12; Si -5.79 -2.05 -7.60; N -4.41 -2.16 8.46; N 0.43 4.97 8.45; N -0.28 -4.99 8.48; N -4.09 2.83 8.50; N 4.61 2.16 8.49; Si -1.13 2.13 -9.61; N 4.20 -2.84 8.52; Si 1.33 -2.05 -9.76; Ta -1.44 -0.75 9.96; Ta 1.49 -0.92 9.94; Ta -4.66 -5.51 7.06; Ta -6.27 -7.86 1.22; Ta 3.41 6.45 7.05; Ta 0.19 1.67 10.07; N -3.16 -4.78 8.47; Si 1.20 3.45 -9.62; N -4.79 -7.18 5.61; Si -3.38 -6.13 -7.56; N 3.32 4.80 8.50; N 4.91 7.17 5.59; Ti -3.51 0.70 -9.74; Si 3.62 -0.66 -9.73; Ti -1.05 -3.42 -9.82; Ta -2.69 1.89 9.92; Si 3.67 6.24 -7.55; Ta -0.25 -3.31 9.94; Si -3.44 -2.02 -9.74; Ta 3.12 1.47 9.95; Si 3.63 2.13 -9.71; Si -5.85 -4.79 -7.57; Ta -4.29 -0.46 9.84; Si -3.47 3.44 -9.60; Ti 6.03 4.82 -7.57; Ti 3.67 -3.39 -9.63; Ta -1.09 4.28 9.92; Ta -3.04 -3.11 9.97; Ta 4.31 -1.18 9.95; Ta 2.65 -3.58 9.96; Ti -1.10 4.85 -9.72; Ta -6.28 -7.91 4.15; Ta 1.85 4.09 9.96; Si 1.31 -4.84 -9.71; Ta 6.29 6.24 7.04; N -6.04 -4.58 8.49; Ti 3.64 4.84 -9.66; Si -3.48 -4.82 -9.74; N 6.17 4.57 8.45; Si -0.98 -6.16 -9.72; Ta -1.79 -5.78 9.86; Si -0.05 1.33 -11.55; Ta 4.72 3.79 9.99; Ti -0.06 -1.32 -11.77; Ta -5.84 -2.93 9.95; Si 5.94 3.44 -9.73; Ti -5.87 -3.43 -9.81; Ti -5.79 -7.54 -7.51; N -4.79 -7.17 8.51; N 4.91 7.17 8.48; Si 2.29 -0.13 -11.98; Si -2.36 0.15 -12.00; Ti 2.23 2.64 -11.76; Si 5.99 7.59 -7.55; Ta -4.64 -5.48 9.99; Ti -2.31 2.76 -11.78; Ta -6.28 -7.90 7.07; Ta 3.40 6.52 9.99; Si -2.33 -2.65 -11.97; Si 2.72 -2.68 -11.97; Si 0.43 -4.18 -11.98; Si 0.01 4.28 -12.02; Si -5.74 -6.19 -9.64; Ti 4.99 -1.38 -11.75; Ti -4.80 -1.57 -11.82; Si 4.49 1.54 -12.01; Si -4.65 1.25 -12.03; Si 6.07 6.24 -9.65; Ti -2.14 -5.30 -11.81; Si 2.40 5.32 -11.85; Ta 6.26 6.20 9.95; Si -4.60 -4.22 -11.95; Si 4.84 4.31 -11.83; Ta -6.28 -7.90 10.08; Ti 4.96 6.98 -11.77; Si -4.59 -7.00 -11.97; Si -6.91 -8.20 -11.55"}, "notes_on_the_results": {"doubts": ["In r²SCAN, at the interface, the cell without the guest is magnetic, which may be an artefact."]}, "run_times": ["relaxations with the learned potential PET-MAD, which propose the guest's sites, 3 runs (96 to 259 atoms): 178 to 658 s each on 16 vCPUs (AMD EPYC).", "r²SCAN relaxation, 11 runs (96 to 97 atoms): 71 to 262 s each on 8 vCPUs (AMD EPYC).", "r²SCAN single point, with a search for lower electronic states, in the DFT code, 3 runs (96 to 97 atoms): 318 to 489 s each on 8 vCPUs (AMD EPYC).", "PBEsol stresses of the perfect crystal, for its lattice, in the DFT code (6 atoms): 76 s on 16 vCPUs (AMD EPYC).", "PBEsol single point, with a search for lower electronic states, in the DFT code, 2 runs (96 to 97 atoms): 182 to 287 s each on 8 vCPUs (AMD EPYC).", "RPBE stresses of the perfect crystal, for its lattice, in the DFT code (6 atoms): 59 s on 16 vCPUs (AMD EPYC).", "RPBE single point, with a search for lower electronic states, in the DFT code, 2 runs (96 to 97 atoms): 148 to 249 s each on 8 vCPUs (AMD EPYC).", "r²SCAN relaxation, 14 runs (259 to 260 atoms): 22 to 53 s each on one H200.", "r²SCAN relaxation, 10 runs (259 to 260 atoms): 858 to 1,646 s each on 16 vCPUs (AMD EPYC).", "r²SCAN single point, with a search for lower electronic states, in the DFT code, 10 runs (259 to 260 atoms): 152 to 469 s each on one H200.", "PBEsol single point, with a search for lower electronic states, in the DFT code, 5 runs (259 to 260 atoms): 64 to 100 s each on one H200.", "RPBE single point, with a search for lower electronic states, in the DFT code, 5 runs (259 to 260 atoms): 87 to 153 s each on one H200."]}